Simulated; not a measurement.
{"material": "Ti₃Cu₄ on InAlP₂(001)", "family": "metallic compounds on III–V and II–VI semiconductors", "design": {"semiconductor": "InAlP2", "face": "(001)", "contact": "Ti3Cu4"}, "name": "Ti₃Cu₄ on InAlP₂(001)", "semiconductor": "InAlP2", "semiconductor_face": "(001)", "contact": "Ti3Cu4", "contact_structure": "relaxed from COD 1525233", "contact_space_group": "I4/mmm", "spin": "none, so any magnetic order is left out", "terminating_element": null, "segregated_element": null, "method": "Periodic cells of alternating semiconductor and contact, each with two interfaces and its own orientation of the contact, which takes the strain. The learned potential PET-MAD chose each cell's endings and arrangement. Our DFT code then relaxed all but the semiconductor's middle in r²SCAN (PAW, 480 eV). A barrier joins r²SCAN's Fermi level to the bulk's HSE06 band edges through the electrostatic potential in that middle, with spin–orbit coupling in the valence edge. It and the interface energy are means of the cell's two interfaces. The interface energy is against the bulk semiconductor and the strained contact, whose strain energy is the learned potential's, at the chemical potentials given, which are in the middle of any range that is left free, and against the pure element for any added atoms. That with no reservoir has each cell at the potentials that favour it least, of those that the two crystals allow with the difference between the two mixed elements held as given. A relaxation has settled once its forces are under 0.12 eV/Å and the next step promises under 0.03 eV, or once they are under 0.35 eV/Å and two steps have gained under 0.03 eV.", "check_against_measurements": {"summary": "This method failed its comparison with measurements on such contacts. Against 47 published barriers of cleanly laid contacts on III–V crystals, nearly all pure metals and two on an antimony-covered face, it was 0.30 eV off (root mean square), and 0.19 eV too low on average. The difference between two contacts on one crystal was 0.22 eV off, which is worse than the 0.17 eV of predicting none, though the difference between two semiconductors under one metal did beat that. These compounds, the ordered alloys and interface energies are unchecked. So these values are this method's, and aren't known to be a real contact's.", "properties": {}}, "notes": ["every interface is clean and at 0 K; the search lets the outer 3 to 4 Å of each crystal mix, which for a reactive metal can take up most or all of the contact, as that may be only 11 Å thick", "the search is short and can miss the lowest arrangement, and the barriers have no image lowering or band bending", "the k-mesh is shifted to leave out the zone's centre, so states at a band's very edge aren't sampled; a negative barrier means that the Fermi level lies in the band, and its size is rough", "VASP supplied the band edges' small steps from the k-mesh to the true extrema, and the spin–orbit shift", "the two mixed elements' chemical potentials differ as the energies of formation of InP and AlP do, or as nearly as the contact allows", "InAlP₂ is an ordered crystal, which stands for the alloy with equal parts"], "caution": "Some of these results are doubtful; see the notes after them.", "electron_barrier_eV": 0.95, "hole_barrier_eV": 1.29, "hse06_band_gap_eV": 2.23, "interface_energy_J_per_m2": -0.61, "interface_energy_with_no_reservoir_J_per_m2": -0.13, "values_are": "means over the cells", "cells_without_a_result": 0, "barrier_standard_error_eV": 0.19, "barrier_standard_error_is": "from the difference between a cell's two interfaces", "chemical_potentials_against_the_elements_eV": {"In": -0.36, "Al": -1.1, "P": -0.36, "Ti": -0.16, "Cu": -0.12}, "cells": [{"contact_face": "(001)", "contact_strains_percent": [1.7, 1.7], "area_angstrom2": 80.5, "formula": "Al20Cu33In20P47Ti40", "electron_barrier_eV": 0.91, "hole_barrier_eV": 1.32, "interface_energy_J_per_m2": -0.69, "rough_electron_barriers_at_the_semiconductors_upper_and_lower_faces_from_the_field_in_its_middle_eV": [0.76, 1.05], "k_mesh": [4, 4, 1], "largest_force_eV_per_angstrom": 0.119, "relaxation_settled": true, "thickest_mixed_layer_angstrom": 0.8, "contact_atoms": 73, "contact_atoms_over_3.6_angstrom_from_the_semiconductors": 44, "structure_from_the_learned_potential": {"lattice_angstrom": [[4.012, 8.024, 0.0], [-8.024, 4.012, 0.0], [-0.021, -3.262, 36.804]], "species": ["Cu", "Cu", "Cu", "Cu", "Cu", "Cu", "Cu", "Cu", "Ti", "Ti", "Ti", "Ti", "Ti", "Ti", "Ti", "Ti", "Ti", "Ti", "Ti", "Ti", "Ti", "Ti", "Ti", "Ti", "P", "P", "P", "P", "P", "P", "In", "In", "In", "In", "In", "P", "P", "P", "P", "P", "Al", "Al", "Al", "Al", "Al", "P", "P", "P", "P", "P", "In", "In", "In", "In", "In", "P", "P", "P", "P", "P", "Al", "Al", "Al", "Al", "Al", "P", "P", "P", "P", "P", "In", "In", "In", "In", "In", "P", "P", "P", "P", "P", "Al", "Al", "Al", "Al", "Al", "P", "P", "P", "P", "P", "In", "In", "In", "In", "In", "P", "P", "P", "P", "P", "Al", "Al", "Al", "Al", "Al", "Cu", "P", "P", "P", "P", "P", "P", "Ti", "Ti", "Ti", "Ti", "Ti", "Ti", "Ti", "Ti", "Ti", "Ti", "Ti", "Ti", "Ti", "Ti", "Ti", "Ti", "Cu", "Cu", "Cu", "Cu", "Cu", "Cu", "Cu", "Cu", "Cu", "Cu", "Cu", "Cu", "Cu", "Cu", "Cu", "Cu", "Ti", "Ti", "Ti", "Ti", "Ti", "Ti", "Ti", "Ti", "Cu", "Cu", "Cu", "Cu", "Cu", "Cu", "Cu", "Cu"], "cartesian_positions_angstrom": [[-3.193, 8.566, -15.767], [-4.197, 11.478, -15.759], [-6.257, 7.452, -15.732], [-0.131, 9.481, -15.742], [-5.122, 4.546, -15.733], [0.744, 6.46, -15.734], [-2.206, 5.5, -15.712], [-1.168, 2.398, -15.707], [-2.174, 10.525, -14.448], [-5.224, 9.494, -14.418], [-4.217, 6.564, -14.378], [-1.21, 7.536, -14.351], [-0.19, 4.452, -14.337], [-3.187, 3.451, -14.338], [-7.184, 5.431, -14.316], [1.85, 8.428, -14.314], [-3.207, 8.604, -12.687], [0.801, 6.465, -12.665], [-0.198, 9.498, -12.673], [-2.209, 5.514, -12.628], [-5.192, 4.46, -12.622], [-4.159, 11.369, -12.609], [-1.182, 2.417, -12.59], [-6.203, 7.556, -12.427], [-4.166, 6.553, -11.881], [-0.252, 4.486, -11.785], [-7.196, 5.384, -11.749], [-1.21, 7.558, -11.754], [-3.21, 3.48, -11.743], [1.832, 8.377, -11.71], [-2.063, 10.194, -10.205], [2.1, 5.617, -10.052], [-1.946, 5.854, -9.747], [-2.016, 2.082, -9.686], [-6.03, 6.635, -9.629], [-3.959, 10.028, -8.398], [-0.15, 10.031, -8.368], [0.138, 5.997, -8.31], [-3.992, 6.015, -8.229], [-0.004, 2.019, -8.161], [0.004, 8.023, -7.044], [-3.946, 8.063, -6.999], [-4.026, 11.981, -7.005], [-4.058, 3.982, -6.99], [0.005, 4.052, -6.921], [-6.046, 4.002, -5.693], [2.053, 4.02, -5.695], [1.994, 8.022, -5.716], [-2.038, 4.014, -5.692], [-1.965, 8.024, -5.696], [-2.006, 10.03, -4.14], [-6.018, 6.018, -4.14], [2.006, 6.018, -4.14], [-2.006, 2.006, -4.14], [-2.006, 6.018, -4.14], [0.0, 10.03, -2.588], [-4.012, 6.018, -2.588], [-4.012, 10.03, -2.588], [0.0, 2.006, -2.588], [0.0, 6.018, -2.588], [-4.012, 4.012, -1.294], [-4.012, 8.024, -1.294], [0.0, 0.0, -1.294], [0.0, 4.012, -1.294], [0.0, 8.024, -1.294], [-6.018, 4.012, 0.0], [2.006, 4.012, 0.0], [2.006, 8.024, 0.0], [-2.006, 4.012, 0.0], [-2.006, 8.024, 0.0], [-2.006, 10.03, 1.552], [-6.018, 6.018, 1.552], [2.006, 6.018, 1.552], [-2.006, 2.006, 1.552], [-2.006, 6.018, 1.552], [0.0, 10.03, 3.104], [-4.012, 6.018, 3.104], [-4.012, 10.03, 3.104], [0.0, 2.006, 3.104], [0.0, 6.018, 3.104], [-4.012, 4.012, 4.398], [-4.012, 8.024, 4.398], [0.0, 0.0, 4.398], [0.0, 4.012, 4.398], [0.0, 8.024, 4.398], [-6.024, 3.99, 5.675], [2.02, 4.064, 5.701], [2.016, 8.043, 5.728], [-2.012, 3.966, 5.704], [-2.015, 7.988, 5.704], [-5.981, 6.028, 7.162], [-2.033, 10.009, 7.226], [-2.074, 5.963, 7.244], [2.028, 6.06, 7.292], [-2.038, 2.0, 7.324], [0.08, 2.054, 8.754], [-0.038, 6.038, 8.777], [-4.064, 5.827, 8.829], [-0.086, 10.05, 8.858], [-3.972, 9.979, 8.914], [-0.441, 8.025, 10.022], [-7.386, 4.11, 10.041], [0.273, 4.075, 10.069], [-4.19, 7.811, 10.132], [-4.638, 3.898, 10.333], [-3.042, 9.97, 11.227], [-2.226, 7.49, 11.652], [1.82, 5.133, 11.79], [-1.302, 4.205, 11.816], [-5.254, 6.249, 11.909], [0.871, 8.295, 11.935], [-0.258, 1.165, 12.001], [-6.149, 4.129, 12.638], [-0.22, 6.258, 12.725], [-3.238, 5.254, 12.741], [2.826, 7.144, 12.757], [0.751, 3.167, 12.822], [-2.248, 2.261, 12.854], [-1.124, 9.379, 12.864], [-4.231, 8.22, 12.865], [-2.174, 7.306, 14.435], [-1.239, 4.262, 14.445], [1.766, 5.192, 14.448], [0.806, 8.231, 14.479], [-5.229, 6.192, 14.479], [-3.179, 10.224, 14.509], [-0.208, 1.12, 14.51], [-4.194, 3.3, 14.584], [0.725, 3.165, 15.85], [-0.21, 6.242, 15.85], [-4.229, 8.203, 15.854], [2.796, 7.131, 15.869], [-2.179, 2.225, 15.872], [-3.178, 5.362, 15.868], [-1.131, 9.303, 15.889], [-6.243, 4.196, 15.902], [1.763, 5.149, 17.117], [-5.273, 6.216, 17.127], [-2.157, 7.333, 17.116], [-1.233, 4.25, 17.116], [-0.251, 1.137, 17.146], [-3.196, 10.191, 17.135], [-4.166, 3.318, 17.154], [0.851, 8.229, 17.134], [-0.189, 6.236, 18.454], [0.74, 3.182, 18.462], [-4.222, 8.21, 18.456], [-3.206, 5.312, 18.455], [-2.212, 2.234, 18.481], [2.806, 7.16, 18.485], [-6.246, 4.204, 18.486], [-1.143, 9.292, 18.476], [1.786, 5.156, 19.805], [-5.278, 6.22, 19.793], [-2.144, 7.304, 19.783], [-1.235, 4.258, 19.796], [-0.259, 1.167, 19.818], [-3.189, 10.185, 19.816], [-4.191, 3.311, 19.802], [0.848, 8.225, 19.813]]}, "structure_relaxed_in_r2scan": {"lattice_angstrom": [[4.012, 8.024, 0.0], [-8.024, 4.012, 0.0], [-0.032, -3.29, 36.816]], "species": ["Cu", "Cu", "Cu", "Cu", "Cu", "Cu", "Cu", "Cu", "Ti", "Ti", "Ti", "Ti", "Ti", "Ti", "Ti", "Ti", "Ti", "Ti", "Ti", "Ti", "Ti", "Ti", "Ti", "Ti", "P", "P", "P", "P", "P", "P", "In", "In", "In", "In", "In", "P", "P", "P", "P", "P", "Al", "Al", "Al", "Al", "Al", "P", "P", "P", "P", "P", "In", "In", "In", "In", "In", "P", "P", "P", "P", "P", "Al", "Al", "Al", "Al", "Al", "P", "P", "P", "P", "P", "In", "In", "In", "In", "In", "P", "P", "P", "P", "P", "Al", "Al", "Al", "Al", "Al", "P", "P", "P", "P", "P", "In", "In", "In", "In", "In", "P", "P", "P", "P", "P", "Al", "Al", "Al", "Al", "Al", "Cu", "P", "P", "P", "P", "P", "P", "Ti", "Ti", "Ti", "Ti", "Ti", "Ti", "Ti", "Ti", "Ti", "Ti", "Ti", "Ti", "Ti", "Ti", "Ti", "Ti", "Cu", "Cu", "Cu", "Cu", "Cu", "Cu", "Cu", "Cu", "Cu", "Cu", "Cu", "Cu", "Cu", "Cu", "Cu", "Cu", "Ti", "Ti", "Ti", "Ti", "Ti", "Ti", "Ti", "Ti", "Cu", "Cu", "Cu", "Cu", "Cu", "Cu", "Cu", "Cu"], "cartesian_positions_angstrom": [[-3.181, 8.55, -15.769], [-4.188, 11.507, -15.755], [-6.23, 7.463, -15.738], [-0.121, 9.483, -15.739], [-5.122, 4.543, -15.736], [0.766, 6.502, -15.728], [-2.187, 5.515, -15.696], [-1.148, 2.414, -15.695], [-2.166, 10.538, -14.462], [-5.217, 9.503, -14.427], [-4.22, 6.557, -14.374], [-1.195, 7.555, -14.335], [-0.155, 4.471, -14.316], [-3.171, 3.459, -14.32], [-7.154, 5.461, -14.297], [1.866, 8.458, -14.309], [-3.218, 8.63, -12.704], [0.82, 6.487, -12.656], [-0.177, 9.525, -12.674], [-2.198, 5.526, -12.712], [-5.154, 4.476, -12.632], [-4.113, 11.354, -12.577], [-1.151, 2.445, -12.652], [-6.194, 7.588, -12.404], [-4.136, 6.586, -11.874], [-0.263, 4.521, -11.722], [-7.173, 5.381, -11.733], [-1.232, 7.606, -11.709], [-3.168, 3.49, -11.673], [1.885, 8.383, -11.692], [-2.084, 10.136, -10.182], [2.118, 5.532, -10.047], [-1.912, 5.872, -9.761], [-2.098, 2.029, -9.668], [-6.049, 6.636, -9.618], [-3.974, 10.016, -8.386], [-0.199, 10.016, -8.332], [0.15, 5.993, -8.309], [-3.994, 5.993, -8.263], [-0.053, 2.024, -8.184], [-0.016, 8.001, -7.03], [-3.959, 8.038, -7.008], [-4.043, 11.988, -7.015], [-4.066, 3.985, -6.99], [-0.018, 4.05, -6.935], [-6.06, 4.008, -5.693], [2.035, 4.012, -5.7], [1.983, 8.022, -5.707], [-2.048, 4.013, -5.686], [-1.985, 8.019, -5.685], [-2.006, 10.03, -4.14], [-6.018, 6.018, -4.14], [2.006, 6.018, -4.14], [-2.006, 2.006, -4.14], [-2.006, 6.018, -4.14], [0.0, 10.03, -2.588], [-4.012, 6.018, -2.588], [-4.012, 10.03, -2.588], [0.0, 2.006, -2.588], [0.0, 6.018, -2.588], [-4.012, 4.012, -1.294], [-4.012, 8.024, -1.294], [0.0, 0.0, -1.294], [0.0, 4.012, -1.294], [0.0, 8.024, -1.294], [-6.018, 4.012, 0.0], [2.006, 4.012, 0.0], [2.006, 8.024, 0.0], [-2.006, 4.012, 0.0], [-2.006, 8.024, 0.0], [-2.006, 10.03, 1.552], [-6.018, 6.018, 1.552], [2.006, 6.018, 1.552], [-2.006, 2.006, 1.552], [-2.006, 6.018, 1.552], [0.0, 10.03, 3.104], [-4.012, 6.018, 3.104], [-4.012, 10.03, 3.104], [0.0, 2.006, 3.104], [0.0, 6.018, 3.104], [-4.012, 4.012, 4.398], [-4.012, 8.024, 4.398], [0.0, 0.0, 4.398], [0.0, 4.012, 4.398], [0.0, 8.024, 4.398], [-6.023, 4.007, 5.676], [2.018, 4.084, 5.692], [2.017, 8.067, 5.721], [-2.014, 3.979, 5.7], [-2.019, 8.012, 5.697], [-5.983, 6.052, 7.158], [-2.03, 10.03, 7.234], [-2.096, 5.983, 7.227], [2.032, 6.088, 7.284], [-2.03, 2.023, 7.332], [0.092, 2.117, 8.77], [-0.055, 6.106, 8.73], [-4.078, 5.882, 8.832], [-0.079, 10.066, 8.859], [-3.974, 10.013, 8.912], [-0.445, 8.044, 10.033], [-7.372, 4.151, 10.004], [0.227, 4.178, 10.024], [-4.211, 7.833, 10.181], [-4.641, 3.932, 10.303], [-3.048, 9.968, 11.196], [-2.211, 7.458, 11.668], [1.853, 5.091, 11.702], [-1.297, 4.191, 11.788], [-5.236, 6.183, 11.924], [0.854, 8.267, 11.934], [-0.239, 1.126, 11.987], [-6.152, 4.079, 12.704], [-0.22, 6.215, 12.744], [-3.224, 5.215, 12.745], [2.823, 7.103, 12.756], [0.766, 3.146, 12.823], [-2.254, 2.241, 12.826], [-1.163, 9.368, 12.861], [-4.211, 8.216, 12.87], [-2.17, 7.254, 14.43], [-1.228, 4.224, 14.442], [1.767, 5.174, 14.447], [0.801, 8.202, 14.485], [-5.221, 6.161, 14.474], [-3.183, 10.221, 14.543], [-0.2, 1.1, 14.495], [-4.202, 3.254, 14.596], [0.749, 3.15, 15.836], [-0.206, 6.214, 15.846], [-4.219, 8.177, 15.844], [2.782, 7.142, 15.874], [-2.178, 2.19, 15.864], [-3.18, 5.313, 15.865], [-1.148, 9.244, 15.885], [-6.24, 4.2, 15.91], [1.78, 5.147, 17.107], [-5.257, 6.208, 17.119], [-2.165, 7.284, 17.108], [-1.225, 4.226, 17.107], [-0.239, 1.136, 17.138], [-3.2, 10.186, 17.142], [-4.178, 3.274, 17.155], [0.836, 8.211, 17.13], [-0.187, 6.214, 18.462], [0.75, 3.175, 18.465], [-4.216, 8.2, 18.464], [-3.206, 5.276, 18.459], [-2.209, 2.212, 18.484], [2.809, 7.158, 18.493], [-6.239, 4.194, 18.492], [-1.153, 9.262, 18.478], [1.794, 5.158, 19.828], [-5.267, 6.211, 19.806], [-2.155, 7.271, 19.792], [-1.234, 4.231, 19.82], [-0.251, 1.17, 19.845], [-3.188, 10.176, 19.841], [-4.188, 3.274, 19.819], [0.845, 8.21, 19.84]]}}, {"contact_face": "(001)", "contact_strains_percent": [6.3, -6.5], "area_angstrom2": 96.6, "formula": "Al24Cu41In24P55Ti49", "electron_barrier_eV": 0.98, "hole_barrier_eV": 1.25, "interface_energy_J_per_m2": -0.53, "rough_electron_barriers_at_the_semiconductors_upper_and_lower_faces_from_the_field_in_its_middle_eV": [0.63, 1.34], "k_mesh": [4, 4, 1], "largest_force_eV_per_angstrom": 0.077, "relaxation_settled": true, "thickest_mixed_layer_angstrom": 2.5, "contact_atoms": 90, "contact_atoms_over_3.6_angstrom_from_the_semiconductors": 47, "structure_from_the_learned_potential": {"lattice_angstrom": [[4.012, 8.024, 0.0], [-8.024, 8.024, 0.0], [-1.718, 3.533, 37.026]], "species": ["Cu", "Cu", "Cu", "Cu", "Cu", "Cu", "Cu", "Cu", "Cu", "Cu", "Ti", "Ti", "Ti", "Ti", "Ti", "Ti", "Ti", "Ti", "Ti", "Ti", "P", "P", "Ti", "Ti", "Ti", "Ti", "Ti", "Ti", "Ti", "Ti", "P", "P", "Ti", "P", "P", "Cu", "In", "In", "In", "In", "In", "In", "P", "P", "P", "P", "P", "P", "Al", "Al", "Al", "Al", "Al", "Al", "P", "P", "P", "P", "P", "P", "In", "In", "In", "In", "In", "In", "P", "P", "P", "P", "P", "P", "Al", "Al", "Al", "Al", "Al", "Al", "P", "P", "P", "P", "P", "P", "In", "In", "In", "In", "In", "In", "P", "P", "P", "P", "P", "P", "Al", "Al", "Al", "Al", "Al", "Al", "P", "P", "P", "P", "P", "P", "In", "In", "In", "In", "In", "In", "P", "P", "P", "P", "P", "P", "Al", "Al", "Al", "Al", "Al", "Al", "Ti", "P", "P", "P", "P", "P", "P", "Ti", "Ti", "Ti", "Ti", "Ti", "Ti", "Ti", "Ti", "Ti", "P", "Ti", "Ti", "Ti", "Ti", "Ti", "Ti", "Ti", "Ti", "Ti", "Ti", "Cu", "Cu", "Cu", "Cu", "Cu", "Cu", "Cu", "Cu", "Cu", "Cu", "Cu", "Cu", "Cu", "Cu", "Cu", "Cu", "Cu", "Cu", "Cu", "Cu", "Ti", "Ti", "Ti", "Ti", "Ti", "Ti", "Ti", "Ti", "Ti", "Ti", "Cu", "Cu", "Cu", "Cu", "Cu", "Cu", "Cu", "Cu", "Cu", "Cu"], "cartesian_positions_angstrom": [[-0.554, 3.046, -15.956], [-7.928, 7.568, -15.975], [-4.145, 5.541, -15.872], [-5.989, 11.596, -15.908], [1.482, 7.098, -15.916], [-2.866, 12.822, -15.884], [-1.348, 6.453, -15.852], [-4.895, 8.877, -15.837], [0.72, 10.39, -15.803], [-2.188, 9.568, -15.743], [0.458, 5.17, -14.574], [-4.847, 13.643, -14.535], [-5.902, 6.668, -14.516], [-2.38, 4.443, -14.511], [2.574, 9.06, -14.475], [-0.263, 8.352, -14.399], [-6.88, 9.669, -14.372], [-4.085, 10.791, -14.332], [-1.171, 11.576, -14.334], [-3.206, 7.563, -14.316], [-0.57, 3.255, -13.365], [-3.783, 15.533, -13.208], [0.911, 10.32, -12.715], [-1.26, 6.306, -12.698], [1.742, 7.075, -12.694], [-4.13, 5.518, -12.633], [-3.059, 12.842, -12.59], [1.832, 3.863, -12.586], [-2.181, 9.565, -12.53], [-5.334, 8.53, -12.421], [-0.142, 8.302, -11.871], [-4.222, 10.786, -11.824], [-0.197, 1.422, -11.834], [-1.029, 11.549, -11.769], [-3.198, 7.539, -11.728], [-1.68, 4.01, -11.536], [-5.927, 6.486, -10.081], [2.092, 6.136, -10.041], [1.812, 10.008, -9.858], [-6.021, 9.692, -9.845], [-2.067, 9.858, -9.736], [-1.946, 5.743, -9.717], [-3.94, 14.056, -8.409], [-0.068, 2.008, -8.344], [-4.038, 6.046, -8.315], [0.137, 6.065, -8.291], [-4.096, 10.032, -8.212], [-0.045, 10.026, -8.184], [-4.008, 16.028, -7.044], [0.021, 4.045, -7.029], [-4.01, 12.097, -7.025], [-4.04, 4.065, -6.977], [-4.013, 8.01, -6.954], [0.026, 8.002, -6.936], [-2.026, 12.04, -5.69], [-6.037, 8.017, -5.694], [2.013, 4.018, -5.709], [2.044, 8.021, -5.686], [-1.998, 4.02, -5.717], [-1.998, 8.016, -5.677], [-2.006, 10.03, -4.14], [-6.018, 6.018, -4.14], [-6.018, 10.03, -4.14], [2.006, 6.018, -4.14], [2.006, 10.03, -4.14], [-2.006, 6.018, -4.14], [0.0, 10.03, -2.588], [-4.012, 6.018, -2.588], [-4.012, 10.03, -2.588], [-4.012, 14.041, -2.588], [0.0, 2.006, -2.588], [0.0, 6.018, -2.588], [0.0, 12.035, -1.294], [-4.012, 8.024, -1.294], [-4.012, 12.035, -1.294], [0.0, 0.0, -1.294], [0.0, 4.012, -1.294], [0.0, 8.024, -1.294], [-2.006, 12.035, 0.0], [-6.018, 8.024, 0.0], [2.006, 4.012, 0.0], [2.006, 8.024, 0.0], [-2.006, 4.012, 0.0], [-2.006, 8.024, 0.0], [-2.006, 10.03, 1.552], [-6.018, 6.018, 1.552], [-6.018, 10.03, 1.552], [2.006, 6.018, 1.552], [2.006, 10.03, 1.552], [-2.006, 6.018, 1.552], [0.0, 10.03, 3.104], [-4.012, 6.018, 3.104], [-4.012, 10.03, 3.104], [-4.012, 14.041, 3.104], [0.0, 2.006, 3.104], [0.0, 6.018, 3.104], [0.0, 12.035, 4.398], [-4.012, 8.024, 4.398], [-4.012, 12.035, 4.398], [0.0, 0.0, 4.398], [0.0, 4.012, 4.398], [0.0, 8.024, 4.398], [-2.025, 11.962, 5.686], [-6.032, 8.015, 5.722], [2.02, 3.997, 5.707], [2.025, 8.068, 5.699], [-1.989, 4.014, 5.689], [-2.028, 8.019, 5.711], [-2.034, 13.974, 7.195], [-1.932, 6.002, 7.238], [2.092, 6.051, 7.199], [2.016, 10.069, 7.27], [-2.201, 9.987, 7.307], [-6.07, 10.018, 7.289], [-0.091, 10.122, 8.724], [-4.004, 6.003, 8.695], [0.108, 6.187, 8.743], [-3.996, 13.698, 8.79], [-0.02, 2.126, 8.902], [-4.173, 9.835, 9.153], [-0.458, 12.107, 9.946], [0.508, 4.193, 9.983], [0.156, 8.213, 10.061], [-4.248, 7.701, 10.336], [-4.587, 11.936, 10.385], [-3.32, 15.069, 10.591], [-6.384, 9.634, 10.681], [-2.259, 11.957, 11.57], [-1.575, 8.501, 11.695], [1.654, 9.31, 11.765], [2.531, 6.302, 11.833], [-3.538, 4.629, 12.029], [-0.486, 5.304, 11.901], [-3.528, 9.861, 12.439], [1.572, 4.028, 12.563], [-5.341, 6.536, 12.522], [-0.376, 10.467, 12.637], [0.508, 7.344, 12.7], [-1.505, 3.334, 12.717], [-2.447, 6.557, 12.758], [3.674, 8.314, 12.742], [-3.78, 13.171, 12.924], [-5.895, 9.159, 13.177], [-1.418, 8.589, 14.349], [-2.082, 11.823, 14.348], [1.506, 9.296, 14.372], [-3.392, 4.53, 14.474], [-0.491, 5.247, 14.43], [2.41, 6.33, 14.45], [0.394, 2.347, 14.549], [-4.122, 7.928, 14.573], [-4.837, 11.108, 14.592], [-6.813, 7.156, 14.666], [0.381, 7.213, 15.808], [-0.344, 10.523, 15.816], [-2.32, 6.532, 15.831], [-1.65, 3.166, 15.858], [-3.81, 13.119, 15.923], [3.433, 8.464, 15.943], [-5.051, 5.863, 15.95], [1.464, 4.445, 15.943], [-3.039, 9.916, 15.95], [-5.854, 9.148, 16.089], [-4.843, 11.163, 17.221], [-6.86, 7.097, 17.244], [2.462, 6.445, 17.142], [0.422, 2.46, 17.183], [1.349, 9.152, 17.104], [-1.328, 8.538, 17.089], [-0.634, 5.125, 17.092], [-3.323, 4.526, 17.119], [-2.031, 11.909, 17.123], [-4.021, 7.884, 17.181], [-3.841, 13.132, 18.592], [-5.839, 9.119, 18.594], [3.391, 8.366, 18.554], [1.379, 4.38, 18.556], [-1.614, 3.191, 18.495], [-0.328, 10.562, 18.492], [0.401, 7.198, 18.478], [-2.292, 6.529, 18.493], [-5.033, 5.872, 18.557], [-3.047, 9.917, 18.55], [-4.885, 11.132, 19.963], [-6.838, 7.054, 19.967], [2.41, 6.409, 19.956], [0.439, 2.412, 19.897], [1.342, 9.094, 19.877], [-1.31, 8.59, 19.871], [-0.638, 5.09, 19.925], [-3.302, 4.563, 19.893], [-2.028, 11.952, 19.952], [-4.006, 7.906, 19.902]]}, "structure_relaxed_in_r2scan": {"lattice_angstrom": [[4.012, 8.024, 0.0], [-8.024, 8.024, 0.0], [-1.718, 3.53, 37.025]], "species": ["Cu", "Cu", "Cu", "Cu", "Cu", "Cu", "Cu", "Cu", "Cu", "Cu", "Ti", "Ti", "Ti", "Ti", "Ti", "Ti", "Ti", "Ti", "Ti", "Ti", "P", "P", "Ti", "Ti", "Ti", "Ti", "Ti", "Ti", "Ti", "Ti", "P", "P", "Ti", "P", "P", "Cu", "In", "In", "In", "In", "In", "In", "P", "P", "P", "P", "P", "P", "Al", "Al", "Al", "Al", "Al", "Al", "P", "P", "P", "P", "P", "P", "In", "In", "In", "In", "In", "In", "P", "P", "P", "P", "P", "P", "Al", "Al", "Al", "Al", "Al", "Al", "P", "P", "P", "P", "P", "P", "In", "In", "In", "In", "In", "In", "P", "P", "P", "P", "P", "P", "Al", "Al", "Al", "Al", "Al", "Al", "P", "P", "P", "P", "P", "P", "In", "In", "In", "In", "In", "In", "P", "P", "P", "P", "P", "P", "Al", "Al", "Al", "Al", "Al", "Al", "Ti", "P", "P", "P", "P", "P", "P", "Ti", "Ti", "Ti", "Ti", "Ti", "Ti", "Ti", "Ti", "Ti", "P", "Ti", "Ti", "Ti", "Ti", "Ti", "Ti", "Ti", "Ti", "Ti", "Ti", "Cu", "Cu", "Cu", "Cu", "Cu", "Cu", "Cu", "Cu", "Cu", "Cu", "Cu", "Cu", "Cu", "Cu", "Cu", "Cu", "Cu", "Cu", "Cu", "Cu", "Ti", "Ti", "Ti", "Ti", "Ti", "Ti", "Ti", "Ti", "Ti", "Ti", "Cu", "Cu", "Cu", "Cu", "Cu", "Cu", "Cu", "Cu", "Cu", "Cu"], "cartesian_positions_angstrom": [[-0.569, 3.056, -15.939], [-7.907, 7.62, -15.982], [-4.14, 5.553, -15.85], [-5.958, 11.63, -15.88], [1.467, 7.114, -15.891], [-2.885, 12.769, -15.866], [-1.345, 6.45, -15.85], [-4.918, 8.82, -15.807], [0.708, 10.382, -15.781], [-2.17, 9.574, -15.722], [0.454, 5.167, -14.563], [-4.817, 13.723, -14.524], [-5.94, 6.658, -14.507], [-2.366, 4.433, -14.492], [2.584, 9.061, -14.463], [-0.281, 8.36, -14.388], [-6.892, 9.684, -14.401], [-4.079, 10.761, -14.325], [-1.161, 11.577, -14.305], [-3.196, 7.551, -14.28], [-0.552, 3.242, -13.323], [-3.787, 15.576, -13.13], [0.905, 10.326, -12.723], [-1.245, 6.283, -12.704], [1.75, 7.053, -12.666], [-4.126, 5.521, -12.624], [-3.069, 12.871, -12.6], [1.848, 3.929, -12.592], [-2.162, 9.564, -12.531], [-5.303, 8.55, -12.467], [-0.134, 8.288, -11.857], [-4.231, 10.788, -11.843], [-0.232, 1.429, -11.751], [-1.037, 11.568, -11.734], [-3.195, 7.543, -11.689], [-1.654, 4.005, -11.522], [-5.93, 6.485, -10.121], [2.082, 6.117, -10.035], [1.8, 10.014, -9.839], [-5.981, 9.678, -9.868], [-2.067, 9.851, -9.722], [-1.983, 5.757, -9.734], [-3.928, 14.039, -8.425], [-0.049, 1.982, -8.367], [-4.066, 6.034, -8.316], [0.108, 6.059, -8.298], [-4.089, 10.017, -8.198], [-0.054, 10.015, -8.173], [-4.002, 16.009, -7.058], [0.012, 4.028, -7.046], [-4.012, 12.094, -7.025], [-4.048, 4.058, -6.973], [-4.009, 7.994, -6.952], [0.027, 7.987, -6.931], [-2.031, 12.039, -5.679], [-6.035, 8.018, -5.69], [2.003, 4.02, -5.709], [2.049, 8.02, -5.684], [-2.001, 4.017, -5.715], [-1.998, 8.016, -5.669], [-2.006, 10.03, -4.14], [-6.018, 6.018, -4.14], [-6.018, 10.03, -4.14], [2.006, 6.018, -4.14], [2.006, 10.03, -4.14], [-2.006, 6.018, -4.14], [0.0, 10.03, -2.588], [-4.012, 6.018, -2.588], [-4.012, 10.03, -2.588], [-4.012, 14.041, -2.588], [0.0, 2.006, -2.588], [0.0, 6.018, -2.588], [0.0, 12.035, -1.294], [-4.012, 8.024, -1.294], [-4.012, 12.035, -1.294], [0.0, 0.0, -1.294], [0.0, 4.012, -1.294], [0.0, 8.024, -1.294], [-2.006, 12.035, 0.0], [-6.018, 8.024, 0.0], [2.006, 4.012, 0.0], [2.006, 8.024, 0.0], [-2.006, 4.012, 0.0], [-2.006, 8.024, 0.0], [-2.006, 10.03, 1.552], [-6.018, 6.018, 1.552], [-6.018, 10.03, 1.552], [2.006, 6.018, 1.552], [2.006, 10.03, 1.552], [-2.006, 6.018, 1.552], [0.0, 10.03, 3.104], [-4.012, 6.018, 3.104], [-4.012, 10.03, 3.104], [-4.012, 14.041, 3.104], [0.0, 2.006, 3.104], [0.0, 6.018, 3.104], [0.0, 12.035, 4.398], [-4.012, 8.024, 4.398], [-4.012, 12.035, 4.398], [0.0, 0.0, 4.398], [0.0, 4.012, 4.398], [0.0, 8.024, 4.398], [-2.027, 11.964, 5.682], [-6.034, 8.027, 5.729], [2.021, 4.002, 5.723], [2.023, 8.079, 5.691], [-1.989, 4.025, 5.688], [-2.027, 8.02, 5.711], [-2.032, 13.976, 7.191], [-1.918, 6.009, 7.246], [2.09, 6.072, 7.202], [2.016, 10.078, 7.264], [-2.179, 9.989, 7.302], [-6.087, 10.024, 7.318], [-0.088, 10.159, 8.713], [-4.004, 6.009, 8.692], [0.118, 6.225, 8.764], [-3.994, 13.684, 8.784], [-0.047, 2.16, 8.915], [-4.147, 9.83, 9.14], [-0.449, 12.127, 9.953], [0.498, 4.22, 9.985], [0.136, 8.27, 10.052], [-4.25, 7.702, 10.318], [-4.588, 11.933, 10.372], [-3.411, 15.111, 10.553], [-6.393, 9.627, 10.687], [-2.247, 11.975, 11.539], [-1.555, 8.535, 11.709], [1.67, 9.315, 11.735], [2.526, 6.295, 11.835], [-3.528, 4.649, 12.033], [-0.475, 5.307, 11.908], [-3.501, 9.87, 12.413], [1.564, 4.012, 12.577], [-5.335, 6.512, 12.521], [-0.352, 10.486, 12.669], [0.507, 7.36, 12.714], [-1.501, 3.334, 12.708], [-2.446, 6.584, 12.749], [3.681, 8.315, 12.729], [-3.792, 13.144, 12.922], [-5.89, 9.118, 13.146], [-1.418, 8.606, 14.333], [-2.084, 11.782, 14.344], [1.528, 9.31, 14.372], [-3.385, 4.511, 14.46], [-0.48, 5.266, 14.423], [2.389, 6.278, 14.434], [0.402, 2.319, 14.525], [-4.125, 7.921, 14.55], [-4.861, 11.092, 14.562], [-6.811, 7.151, 14.637], [0.395, 7.258, 15.796], [-0.332, 10.51, 15.82], [-2.321, 6.532, 15.81], [-1.618, 3.2, 15.854], [-3.805, 13.115, 15.899], [3.408, 8.406, 15.913], [-5.06, 5.841, 15.915], [1.435, 4.394, 15.931], [-3.047, 9.897, 15.936], [-5.839, 9.153, 16.065], [-4.841, 11.168, 17.215], [-6.859, 7.107, 17.224], [2.439, 6.406, 17.126], [0.404, 2.41, 17.176], [1.38, 9.18, 17.106], [-1.327, 8.531, 17.097], [-0.614, 5.167, 17.095], [-3.329, 4.53, 17.119], [-2.037, 11.901, 17.123], [-4.029, 7.863, 17.176], [-3.841, 13.137, 18.596], [-5.831, 9.119, 18.586], [3.378, 8.335, 18.552], [1.368, 4.348, 18.563], [-1.611, 3.211, 18.49], [-0.322, 10.566, 18.497], [0.417, 7.211, 18.476], [-2.292, 6.531, 18.501], [-5.041, 5.869, 18.544], [-3.043, 9.905, 18.536], [-4.874, 11.132, 19.97], [-6.827, 7.064, 19.974], [2.398, 6.361, 19.968], [0.42, 2.363, 19.9], [1.361, 9.129, 19.895], [-1.31, 8.581, 19.871], [-0.624, 5.132, 19.932], [-3.312, 4.574, 19.9], [-2.037, 11.952, 19.948], [-4.014, 7.898, 19.91]]}}], "notes_on_the_results": {"notes": ["in cells 1 and 2 the two interfaces together are rich in the semiconductor's anions, as the search could choose among a face's endings and add atoms; a real contact with fewer to draw on could have another barrier", "in 1 of its 2 cells the two crystals have mixed, so the interface isn't abrupt: the barrier there is that of the mixed layer found, and not of the contact's own crystal and face, and the interface energy includes the heat of that reaction, as far as this thin cell and short search let it go", "the search could add or remove atoms at the chemical potentials given, as if from a reservoir, and the interface energy includes what that gained; had the two crystals been their only source, with pure elements left over or the alloy's proportions shifted, the same cells would give −0.13 J/m², or less if those elements reacted in turn", "along (001) this ordered alloy is a stack of pure planes, and the search tried only three of each face's four endings, so which parent compound's layer meets the contact, and a surplus of up to a plane, may come from that limit or from only a slight preference"]}, "run_times": ["structure search with the learned potential PET-MAD, 3 runs (160 to 193 atoms): 1,241 to 1,622 s each on 16 vCPUs (AMD EPYC).", "r²SCAN relaxation in our DFT code, 2 runs (160 to 193 atoms): 141 to 307 s each on 16 vCPUs (AMD EPYC).", "r²SCAN single point in our DFT code (160 atoms): 1,557 s on 16 vCPUs (AMD EPYC).", "r²SCAN single point in our DFT code (193 atoms): 201 s on 60 vCPUs (AMD EPYC)."]}